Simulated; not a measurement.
{"formula": "RbLuF4", "space_group": "Cmcm", "property": "Bader charges", "method": {"name": "r²SCAN, with Bader's analysis of the density", "program": "our DFT code", "known_error": "In our tests on over 100 crystals, our DFT code's and VASP's mean charges of an element differed by 0.01 e in the median, and by about 0.3 e at most, in perchlorates, where our DFT code's match a calculation with all the electrons."}, "notes": ["A Bader charge is not an oxidation state: in a salt it's usually smaller, and in an alloy it also counts how the atoms share the space.", "Our own script averages the atoms' charges, and gives any maximum of the density on a bond between two like atoms of a non-metal or metalloid to those atoms.", "The remaining notes are on the crystal's structure and ground state.", "r²SCAN puts Lu's filled 4f levels above fluorine's 2p band, so a fluoride's gap can be too narrow in r²SCAN. In our tests two Lu fluorides' gaps lay 1.2 to 1.3 eV under those with Y in place of Lu, against 0.2 to 0.3 in HSE06.", "The gap of a halide in r²SCAN is typically 25 to 35% too narrow, by our tests."], "caution": "The crystal's structure or ground state is in some doubt; see the notes after the results.", "values": {"mean_charges_e": {"Rb": 0.92, "Lu": 2.36, "F": -0.82}, "mean_basin_volumes_Å3": {"Rb": 27.0, "Lu": 11.9, "F": 17.9}}, "structure": {"cell": {"a": 4.297, "b": 13.196, "c": 8.297}, "sites": [["Rb", "4c", 0, 0.2688, 0.25], ["Lu", "4a", 0, 0, 0], ["F", "4b", 0, 0.5, 0], ["F", "4c", 0, 0.0429, 0.25], ["F", "8f", 0, 0.1545, 0.5579]], "relaxed_in": "r²SCAN", "starting_structure": "a calculated one, made by putting other elements into a structure from the Materials Project or the Crystallography Open Database and relaxing it with the learned potential PET-OMat"}, "ground_state": {"method": "r²SCAN", "program": "our DFT code", "energy_above_hull_meV_per_atom": 53, "magnetic_order": "none"}, "notes_on_the_results": {"notes": ["The basins leave out 6% of the cell, where the density is under 0.001 electrons per bohr³.", "The remaining notes are on the crystal's structure and ground state.", "Another structure of this formula, one built by analogy with a form of RbCeF₄, in space group Pnma, lies 18 meV per atom below the crystal."]}, "run_times": {"this_property": ["Our DFT code, r²SCAN single point with Bader charges (12 atoms, 162 k-points): 23 s on 4 vCPUs (Intel Xeon)."]}}